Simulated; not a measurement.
{"property": "adsorption energy", "adsorbate": "MoCl5", "adsorbate_name": "molybdenum pentachloride", "adsorbate_formula": "Cl5Mo", "surface": "bare Ir(111)", "series": ["Adsorption of compounds of Mo on bare Ir(111), changing the ligands", "Adsorption of the compounds MCl5 on bare Ir(111), changing the central atom M", "Adsorption of MoCl5 on the close-packed faces of bare metals, changing the metal"], "definition": "The energy of the slab with one adsorbate, less those of the relaxed clean slab and the free adsorbate, so that a negative one means binding. It has no zero-point, thermal or spin–orbit term.", "method": "Plane-wave PAW DFT, with a dipole correction and Gaussian smearing of 0.2 eV, extrapolated to none. r²SCAN+rVV10 relaxed the slabs at a cutoff of 570 eV with a shifted 2×2 mesh, and their energies are single points with a shifted 3×3 mesh. rev-vdW-DF2 and vdW-DF2 each relaxed the lowest structure and its references again, with no search of its own (so a looser form may be lower in it) and with the slab scaled to its own lattice, at 510 eV (570 for vdW-DF2). The free adsorbate is in a box, at Γ with 0.01 eV of smearing. The DFT code's cutoffs are the middle of a smooth edge, and its single points have its search for lower electronic states. Its runs with the adsorbate are spin-polarised, with a free moment.", "slab": "The slab was cut from the bulk crystal, with 4 atomic layers. The lowest 2 are held at the bulk's places. Its cell has 64 Ir, and one adsorbate on one side, which is 0.98 per nm².", "search": "The learned potential PET-MAD with D3 and another learned potential proposed poses from 208 starts and 48 further moves. DFT took a few steps in 10 trials, and went on to relax 4. The search was for the whole molecule, and didn't look for its reactions, whose products may lie much lower. Starts were put in contact, so a barrier may lie between the gas and a structure here.", "known_errors": "Against 16 measured energies of NH₃ and small organic molecules on Cu, Ag, Au and Pt, r²SCAN+rVV10 failed our check. It missed them by 0.22 eV on average (31% of their mean), always binding too strongly, and changes between like cases by 0.22 eV (42%). The other methods' errors in the energies were 11% in rev-vdW-DF2, 34% in vdW-DF2 and 55% in RPBE (4 cases). None of those adsorbates had Cl or Mo. Against the RPA on its own structures, on Cu, Ru, Mo and TiN, r²SCAN+rVV10 bound molecules more strongly by 0.42 eV on average (44%, in 38 cases), and atoms and radicals by 0.45 eV (12%, in 17). rev-vdW-DF2 did so by 21% and 13%. In 70 random cases, two searches that were at least as thorough as this one differed by over 0.05 eV in five (by up to 1.2 eV, or about 50%), and in a sixth only one of them found a minimum with the molecule whole. So a lower structure is missed in a few per cent or more. In 25 cases, 1.3 to 2 times the area moved the energy by 0.02 eV on average (1%), and 0.19 at most. On ten metallic faces two more held layers moved CO's and O's energies by 0.06 eV on average (2%), and by 0.13 at most. ", "adsorption_energy_eV": {"r²SCAN+rVV10": -4.15, "rev-vdW-DF2": -3.6, "vdW-DF2": -2.21}, "agreement": "The 3 functionals agree on the sign. They span 1.94 eV, or 47% of r²SCAN+rVV10's value.", "log10_of_the_desorption_rate_per_s": {"about": "Only an estimate, which takes the binding energy for the barrier. Its prefactor of 1e16 per second is assumed, and could be off by two or three powers of ten. Each 0.1 eV of error in the energy is about another, and r²SCAN+rVV10 mostly binds too strongly, so the true rate is probably higher, and may lie outside the range. A reaction may come first.", "150 °C": {"r²SCAN+rVV10": -33, "range_over_the_functionals": [-33, -10]}, "300 °C": {"r²SCAN+rVV10": -20, "range_over_the_functionals": [-20, -3]}}, "in_r²SCAN+rVV10": {"geometry": {"about": "A bond here is a distance within 0.4 Å of the sum of two covalent radii, or 0.3 Å with H.", "binding": "Its Mo is bonded to 3 Ir of the surface; 4 of its Cl are each bonded to 1 Ir of the surface.", "bonds_to_the_surface": {"adsorbate Mo (which had bonds to 5 Cl) to surface Ir": {"ang": [2.5, 2.83, 2.83], "bond_index_ICOBI": [0.76, 0.33, 0.33]}, "adsorbate Cl (which had bonds to 1 Mo) to surface Ir": {"ang": [2.38, 2.38, 2.39, 2.39], "bond_index_ICOBI": [0.35, 0.35, 0.38, 0.38]}}, "height_of_its_lowest_Mo_over_the_outermost_Ir_ang": 2.22, "its_most_changed_bonds_free_and_adsorbed_ang": {"Mo–Cl": [[2.222, 2.572], [2.306, 2.571], [2.235, 2.411], [2.307, 2.41]]}, "largest_move_in_the_slab_but_for_H_ang": {"Ir": 0.14}, "shortest_distance_to_its_periodic_images_ang": 6.46}, "parts_of_the_energy_eV": {"straining_the_slab": 0.38, "straining_the_adsorbate": 2.89, "between_its_periodic_images_without_the_slab": 0.0, "joining_the_two_in_those_shapes": -7.42}, "rVV10's_term_within_the_whole_eV": -1.0, "bader_charges_e": {"net_on_the_adsorbate's_atoms": -0.53, "at_its_closest_bonds_before_and_after": {"adsorbate Mo (which had bonds to 5 Cl)": [2.08, 1.65], "adsorbate Cl (which had bonds to 1 Mo)": [-0.46, -0.41], "surface Ir": [-0.07, -0.17]}}, "dipole_of_the_free_adsorbate_debye": 0.6, "work_function_clean_and_covered_eV": [5.63, 5.93], "d_band_centre_of_the_clean_site_from_the_fermi_level_eV": {"Ir": -2.32}, "moments_muB": {"free_adsorbate": 1.0, "clean_slab": 0.0, "slab_with_the_adsorbate": 0.96, "of_which_on_the_adsorbate_by_hirshfeld": 1.1, "largest_on_an_atom_of_the_slab": {"Ir": -0.07}}, "vibrations": {"about": "Harmonic and unscaled. The slab is fixed but for atoms bonded to the adsorbate (unless 6.5 or more times as heavy as their partner), so some modes are partly the slab's. The zero-point change is with all of it fixed. The adsorbed list has only modes with over 12% of their kinetic energy on the adsorbate. Modes against the surface are rough, and those under 100 cm⁻¹ aren't listed.", "free_per_cm": [442, 415, 394, 383, 321, 184, 177, 175, 147, 123], "adsorbed_per_cm": [365, 304, 294, 275, 272, 243, 236, 215, 201, 192, 167, 165, 155, 148, 140, 132, 127, 123, 121, 118, 109, 107, 101], "change_of_zero_point_energy_on_adsorption_eV": 0.03}, "other_relaxed_structures": [{"binding": "Its Mo is bonded to 3 Ir of the surface; 4 of its Cl are each bonded to 1 Ir of the surface.", "closest_bonds": ["adsorbate Mo (which had bonds to 5 Cl) to surface Ir, 2.51 Å", "adsorbate Mo (which had bonds to 5 Cl) to surface Ir, 2.84 Å"], "energy_from_the_same_zero_eV": -4.08}, {"binding": "Its Mo is bonded to 2 Ir of the surface; 4 of its Cl are each bonded to 1 Ir of the surface.", "closest_bonds": ["adsorbate Mo (which had bonds to 5 Cl) to surface Ir, 2.40 Å", "adsorbate Cl (which had bonds to 1 Mo) to surface Ir, 2.40 Å"], "energy_from_the_same_zero_eV": -4.07}, {"binding": "Its Mo is bonded to 1 Ir of the surface; 4 of its Cl are each bonded to 1 Ir of the surface.", "closest_bonds": ["adsorbate Mo (which had bonds to 5 Cl) to surface Ir, 2.31 Å", "adsorbate Cl (which had bonds to 1 Mo) to surface Ir, 2.42 Å"], "energy_from_the_same_zero_eV": -3.94}], "structure": {"about": "In Å, from the slab's nearest atom, with z along the outward normal.", "cell_ang": [[10.844, 0.0, 0.0], [-5.422, 9.391, 0.0], [0.0, 0.0, 28.0]], "adsorbate": ["Mo 1.81 0.55 2.10", "Cl 1.11 2.85 2.33", "Cl 4.09 1.73 2.25", "Cl -0.53 0.01 2.33", "Cl 1.92 -2.01 2.25", "Cl 2.17 0.34 4.39"], "nearest_atoms_of_the_slab": ["Ir 0.00 0.00 0.00", "Ir 1.38 2.39 0.00", "Ir 1.43 -2.38 -0.06", "Ir 4.16 2.35 -0.07", "Ir 2.79 -0.02 -0.13", "Ir 4.14 -2.34 -0.15", "Ir 5.48 -0.02 -0.15", "Ir -2.70 0.00 -0.15", "Ir 0.03 4.73 -0.15", "Ir -1.34 -2.36 -0.14", "Ir 2.76 4.73 -0.14", "Ir -1.36 2.38 -0.16", "Ir 2.76 -4.71 -0.15", "Ir 6.84 2.36 -0.15"]}}, "as_the_other_functionals_relaxed_it": {"rev-vdW-DF2": {"lattice_longer_by_percent": 0.6, "bond_from_its_Mo_to_Ir_ang": 2.5}, "vdW-DF2": {"lattice_longer_by_percent": 4.0, "bond_from_its_Mo_to_Ir_ang": 2.57}}, "orbital_levels_from_the_vacuum_eV": {"about": "An empty level within 1.2 eV of the vacuum is left out.", "r²SCAN+rVV10": {"free_adsorbate": {"highest_filled": -6.44, "lowest_empty": -5.95}}}, "runs_below": "They are those on the slab with its adsorbate, and any that ran out of memory. The references' had like inputs, and are left out with their warnings. The first steps were stopped after six on purpose, which the DFT code can call a failure.", "run_times": ["relaxations with a learned potential, and not DFT (70 atoms): 21 s on one shared H100.", "search for poses with the learned potential PET-MAD-S 1.6.0 and D3 (70 atoms): 685 s on 16 vCPUs (AMD EPYC).", "r²SCAN+rVV10 first steps from several poses in the DFT code, 3 runs (70 atoms): 918 to 3,193 s each on 8 vCPUs (AMD EPYC, Intel Xeon).", "run in the DFT code that needed more memory: 681 s on 8 vCPUs (Intel Xeon).", "r²SCAN+rVV10 forces at displaced structures, for vibrations, in the DFT code (70 atoms): 5,102 s on 16 vCPUs (AMD EPYC).", "r²SCAN+rVV10 single point, 4 runs (70 atoms): 1,234 to 2,707 s each on 16 vCPUs (Intel Xeon).", "rev-vdW-DF2 relaxation (70 atoms): 298 s on 8 vCPUs (AMD EPYC).", "rev-vdW-DF2 single point (70 atoms): 964 s on 16 vCPUs (Intel Xeon).", "vdW-DF2 relaxation (70 atoms): 298 s on 8 vCPUs (AMD EPYC).", "vdW-DF2 single point (70 atoms): 775 s on 16 vCPUs (Intel Xeon)."]}